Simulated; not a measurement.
{"formula": "GaSb", "space_group": "P4_2/mnm", "property": "infrared spectrum", "method": {"name": "r²SCAN+rVV10, from the harmonic vibrations at Γ and the Born charges, with the response to a field in r²SCAN", "program": "dft", "known_error": "In our tests of r²SCAN on 200 measured infrared and Raman lines of 41 crystals, half of the frequencies were within 1.6% and nine in ten within 7%, soft ones worst, but no intensity was compared with a measurement."}, "notes": ["Only a few kinds of bond are examined in naming a mode's motion, so it may also stretch others.", "The lines are at their harmonic, transverse frequencies, and a negative one is imaginary. Stability away from Γ wasn't calculated. Intensities are areas, averaged over directions and for a mole of the formula as it's written. A relative one has the largest as 100, and is null where symmetry forbids the line. Brackets give the direction of the field that is absorbed. Only the main shares of the kinetic energy are given.", "The remaining notes are on the crystal's structure and ground state.", "With spin–orbit coupling a gap in r²SCAN+rVV10 is usually too narrow, so it needn't be nearer the real one than the gap without."], "caution": "Some of these results are doubtful; see the notes after them.", "structure": {"cell": {"a": 7.459, "c": 4.32}, "sites": [["Ga", "4f", 0.1751, 0.1751, 0], ["Sb", "4g", 0.1829, 0.8171, 0]], "relaxed_in": "r²SCAN+rVV10", "starting_structure": "a calculated one from the Alexandria database"}, "values": {"infrared_active_lines": 4, "strongest_line_cm-1": 223, "its_intensity_km_per_mol": 136, "total_intensity_km_per_mol": 188, "highest_polar_longitudinal_frequency_cm-1": 243, "lines": [{"frequency_cm-1": -13, "symmetry": "B1g", "relative_intensity": null, "raman_active": true, "kinetic_energy": "Sb 65%, Ga 35%"}, {"frequency_cm-1": 38, "symmetry": "Eg", "relative_intensity": null, "raman_active": true, "kinetic_energy": "Sb 62%, Ga 38%"}, {"frequency_cm-1": 58, "symmetry": "B1u", "relative_intensity": null, "raman_active": false, "kinetic_energy": "Sb 59%, Ga 41%"}, {"frequency_cm-1": 70, "symmetry": "A2g", "relative_intensity": null, "raman_active": false, "kinetic_energy": "Sb 50%, Ga 50%"}, {"frequency_cm-1": 86, "symmetry": "A1g", "relative_intensity": null, "raman_active": true, "kinetic_energy": "Sb 61%, Ga 39%"}, {"frequency_cm-1": 128, "symmetry": "Eu (⊥ c)", "relative_intensity": 1, "raman_active": false, "kinetic_energy": "Sb 80%, Ga 20%"}, {"frequency_cm-1": 168, "symmetry": "B2g", "relative_intensity": null, "raman_active": true, "kinetic_energy": "Sb 100%"}, {"frequency_cm-1": 182, "symmetry": "A2g", "relative_intensity": null, "raman_active": false, "kinetic_energy": "Ga 50%, Sb 50%", "motion": "stretches Ga–Sb"}, {"frequency_cm-1": 183, "symmetry": "B1g", "relative_intensity": null, "raman_active": true, "kinetic_energy": "Ga 65%, Sb 35%", "motion": "stretches Ga–Sb"}, {"frequency_cm-1": 189, "symmetry": "Eu (⊥ c)", "relative_intensity": 0, "raman_active": false, "kinetic_energy": "Ga 77%, Sb 23%", "motion": "stretches Ga–Sb"}, {"frequency_cm-1": 209, "symmetry": "B2g", "relative_intensity": null, "raman_active": true, "kinetic_energy": "Ga 100%", "motion": "stretches Ga–Sb"}, {"frequency_cm-1": 213, "symmetry": "B1u", "relative_intensity": null, "raman_active": false, "kinetic_energy": "Ga 59%, Sb 41%", "motion": "stretches Ga–Sb"}, {"frequency_cm-1": 222, "symmetry": "Eg", "relative_intensity": null, "raman_active": true, "kinetic_energy": "Ga 62%, Sb 38%", "motion": "stretches Ga–Sb"}, {"frequency_cm-1": 223, "symmetry": "Eu (⊥ c)", "relative_intensity": 100, "raman_active": false, "kinetic_energy": "Ga 67%, Sb 33%", "motion": "stretches Ga–Sb"}, {"frequency_cm-1": 236, "symmetry": "A2u (∥ c)", "relative_intensity": 37, "raman_active": false, "kinetic_energy": "Ga 64%, Sb 36%", "motion": "stretches Ga–Sb"}, {"frequency_cm-1": 239, "symmetry": "A1g", "relative_intensity": null, "raman_active": true, "kinetic_energy": "Ga 61%, Sb 39%", "motion": "stretches Ga–Sb"}]}, "measured": ["Measured on GaSb (F-43m): zone-centre LO phonon 233 cm⁻¹ (Raman)."], "ground_state": {"method": "r²SCAN+rVV10", "program": "dft", "energy_above_hull_meV_per_atom": 92, "magnetic_order": "none"}, "notes_on_the_results": {"notes": ["By symmetry, the optical modes are 2A1g + 2B1g + 2B2g + 2Eg, seen in Raman spectra alone; A2u + 3Eu, seen in infrared spectra alone; and 2A2g + 2B1u, seen in neither.", "The Born charges, as means over directions and each element's atoms, are 1.64 for Ga and −1.64 for Sb. A line's dipole needn't follow from the mean Born charges, since their principal values run from 1.13 to 2.28 for Ga.", "The lowest vibration at Γ, at 13i cm⁻¹, is too near zero to tell whether the crystal would distort.", "Spin–orbit coupling more than halves the gap in r²SCAN+rVV10, so these values, which leave it out, may be far off.", "The remaining notes are on the crystal's structure and ground state.", "The crystal lies 92 meV per atom above another structure of this formula, one from the Materials Project in space group F-43m.", "In r²SCAN+rVV10, a gap as narrow as this crystal's is often half the real one, or less."]}, "run_times": {"this_property": ["r²SCAN+rVV10 finite-difference Γ-point phonons with their ground state (8 atoms, 160 k-points): 50 s on 16 vCPUs (Intel Xeon).", "r²SCAN DFPT permittivity and Born charges with their ground state (8 atoms, 160 k-points, further k-points of its own for the field's response): 37 s on 16 vCPUs (AMD EPYC).", "Together these used 23 vCPU-minutes."]}}